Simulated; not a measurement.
{"formula": "CaYPd2Ga2", "space_group": "P-3m1", "property": "Bader charges", "method": {"name": "r²SCAN, with Bader's analysis of the density", "program": "our DFT code", "known_error": "In our tests on over 100 crystals, our DFT code's and VASP's mean charges of an element differed by 0.01 e in the median, and by about 0.3 e at most, in perchlorates, where our DFT code's match a calculation with all the electrons."}, "notes": ["A Bader charge is not an oxidation state: in a salt it's usually smaller, and in an alloy it also counts how the atoms share the space.", "Our own script averages the atoms' charges, and gives any maximum of the density on a bond between two like atoms of a non-metal or metalloid to those atoms.", "Electrons between the atoms, as in an electride, count as an atom's unless the density has a maximum there."], "values": {"mean_charges_e": {"Ca": 1.42, "Y": 1.72, "Pd": -1.29, "Ga": -0.28}, "mean_basin_volumes_Å3": {"Ca": 14.3, "Y": 15.1, "Pd": 26.6, "Ga": 21.0}}, "structure": {"cell": {"a": 4.412, "c": 7.391}, "sites": [["Ca", "1a", 0, 0, 0], ["Y", "1b", 0, 0, 0.5], ["Pd", "2d", "1/3", "2/3", 0.2746], ["Ga", "2d", "1/3", "2/3", 0.7347]], "relaxed_in": "r²SCAN", "starting_structure": "a calculated one from the Alexandria database"}, "ground_state": {"method": "r²SCAN", "program": "our DFT code", "energy_above_hull_meV_per_atom": 43, "magnetic_order": "none"}, "run_times": {"this_property": ["Our DFT code, r²SCAN single point with Bader charges (6 atoms, 847 k-points): 18 s on 4 vCPUs (AMD EPYC)."]}}